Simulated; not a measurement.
{"formula": "Cs2CeAs2O6", "space_group": "C2/m", "property": "refractive index and optical absorption", "method": {"name": "r²SCAN+rVV10 by independent particles, moved to HSE06's gap, without excitons, local fields, phonons or spin–orbit coupling", "program": "dft", "known_error": "In our tests on 54 crystals with direct gaps over 1.2 eV, it missed the refractive index measured below the gap by 3% on average, while Abbe numbers were about a quarter too high, and absorption near the edge was often only half the measured."}, "notes": ["Local fields would lower the index and the absorption most for light polarised perpendicular to its layers. In our tests on four layered semiconductors, that index less the one within the layers was 0.2 to 0.6 too high, so a large birefringence may be half the real one, and a small one many times too small or of the wrong sign. r²SCAN+rVV10 misplaces the f levels of Ce, so the transitions from or to them are unreliable.", "The onsets share the error of HSE06's gap. In our three tests on gaps that end in an empty f level, HSE06 without spin–orbit coupling lay 0 to 1.1 eV above the measured optical gap.", "Coordinates of k are in the reciprocal axes of the conventional cell.", "The remaining notes are on the crystal's structure and ground state.", "The gap in r²SCAN+rVV10 is typically 20 to 30% too narrow, by our tests."], "caution": "Some of these results are doubtful; see the notes after them.", "values": {"refractive_index_at_long_wavelengths": 1.98, "electronic_permittivity": 3.9, "refractive_index_at_589_nm": 2.12, "refractive_index_at_589_nm_by_polarisation": {"at 48° from c": 1.95, "along b": 2.19, "at 10° from a": 2.2}, "birefringence_at_long_wavelengths": 0.187, "birefringence_at_589_nm": 0.249, "abbe_number": null, "onset_of_direct_absorption_at_1_per_μm_eV": 2.72, "onset_above_band_gap_eV": 0.2, "onset_of_direct_absorption_at_10_per_μm_eV": 2.9, "direct_absorption_at_589_nm_per_μm": 0, "efficiency_of_an_ideal_solar_cell_0.5_μm_thick_by_direct_absorption_percent": 8.4}, "structure": {"cell": {"a": 10.564, "b": 6.07, "c": 8.941, "beta": 127.65}, "sites": [["Cs", "4i", 0.2091, 0, 0.7548], ["Ce", "2a", 0, 0, 0], ["As", "4i", 0.4774, 0, 0.2785], ["O", "4i", 0.269, 0, 0.1614], ["O", "8j", 0.004, 0.2737, 0.8324]], "relaxed_in": "r²SCAN+rVV10", "starting_structure": "a calculated one from the Alexandria database"}, "ground_state": {"method": "r²SCAN+rVV10", "program": "dft", "energy_above_hull_meV_per_atom": 55, "magnetic_order": "none"}, "notes_on_the_results": {"notes": ["Every transition is moved up by 1.18 eV, which makes the least direct gap 2.51 eV, as in HSE06. That is also its band gap.", "The transition across r²SCAN+rVV10's least direct gap, at the zone-boundary point k = (1, 0, −1), is forbidden or nearly so: its Kane energy 2|p|²/m is under 0.01 eV. No transition at that point up to 3.0 eV higher has a mean Kane energy of 1 eV.", "The polarisations' onsets lie close together: their spread, from where one reaches 1 per μm to where all do, is 0.02 eV.", "Up to 10 eV, the mean ε₂, smoothed by 0.1 eV, has 5 peaks, of which the lowest in energy and the most prominent are 3.7 at 3.3 eV, 2.2 at 5.0 eV, 2.3 at 6.9 eV and 3.0 at 7.9 eV.", "The mean index rises by 0.2067 from 656 to 486 nm, for an Abbe number of 5.4, which doesn't count, since the crystal absorbs at or near those wavelengths.", "Sunlight (AM1.5G) offers 6.1 mA/cm² above the band gap of 2.51 eV, of which a film 500 nm thick on a mirror, with no reflection at its front, absorbs 4.1. With only the radiative loss of a perfect absorber with that gap, a film's efficiency would be 8.4%.", "Spin–orbit coupling, which is left out, narrows the band gap by 0.08 eV, and may move the onsets by as much."]}, "run_times": {"this_property": ["HSE06 single point with band energies (11 atoms, 75 k-points, bands at 7 k-points): 1.9 min on 16 vCPUs (AMD EPYC).", "r²SCAN+rVV10 single point with independent-particle optics (11 atoms, 100 k-points, 104 bands, k·p interpolation between the k-points): 49 s on 4 vCPUs (Intel Xeon).", "r²SCAN+rVV10 single point with independent-particle optics (11 atoms, 100 k-points, 1 k-point for the optics, 28 empty bands): 65 s on 4 vCPUs (Intel Xeon).", "Together these used 37 vCPU-minutes."]}}